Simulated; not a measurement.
{"formula": "KInBr3", "space_group": "P-3", "property": "Seebeck coefficient against doping and temperature", "of": {"carriers": "electrons"}, "method": {"name": "Boltzmann equation at a constant relaxation time, on HSE06's bands with spin–orbit coupling, as our own script fitted them to its levels and r²SCAN's", "program": "The DFT code and BoltzTraP2 26.3.1", "known_error": "In our only tests with gaps over 1 eV in r²SCAN, on three oxides and TiCoSb, whose gaps reach 2.2 eV, it fell short of all 14 measured coefficients, typically by a third. Our checks add no k-points between the lines that a note describes, so a value can occasionally be off by several times what they show, above all where many bands cross near an edge, as in a supercell."}, "notes": ["Each mass is that of one parabolic band with as many electrons and the same conductivity or Seebeck coefficient.", "The values without an axis are for grains of all orientations side by side.", "While one sign of carrier conducts, the coefficient depends on how the relaxation time changes with energy, and not on its length. The second set of values has scattering in proportion to the density of states, which in doped crystals missed measurements by more, nearly always falling short, and sometimes had the wrong sign.", "The highest power factor is sought among the dopings of 10¹⁷ to 10²¹ per cm³ that give the coefficient the carriers' own sign, and leave the Fermi level within 0.5 eV of the gap.", "Doping only moves the Fermi level in the static crystal's bands, which is crude at 10²¹ per cm³. Phonon drag and polarons are left out, and whether the crystal can be so doped or so heated isn't calculated.", "The remaining notes are on the crystal's structure and ground state.", "The gap of a halide in r²SCAN+rVV10 is typically 25 to 35% too narrow, by our tests."], "values": {"net_doping_per_cm3": [1e+18, 1e+19, 1e+20, 1e+21], "seebeck_coefficient_microvolt_per_K": {"300 K": [-472, -277, -110, -15], "600 K": [-564, -367, -180, -24], "900 K": [-613, -415, -221, -41]}, "seebeck_coefficient_with_scattering_by_density_of_states_microvolt_per_K": {"300 K": [-418, -225, -65, 28], "600 K": [-504, -307, -121, 29], "900 K": [-554, -356, -163, 12]}, "seebeck_coefficient_by_axis_microvolt_per_K": {"a": {"300 K": [-471, -277, -110, -10], "600 K": [-563, -366, -179, -24], "900 K": [-612, -414, -220, -46]}, "c": {"300 K": [-472, -277, -111, -18], "600 K": [-565, -368, -182, -25], "900 K": [-613, -415, -222, -38]}}, "conductivity_over_relaxation_time_1e18_per_ohm_m_s": {"300 K": [0.033, 0.33, 3.0, 16], "600 K": [0.028, 0.27, 2.5, 13], "900 K": [0.022, 0.21, 2.0, 11]}, "conductivity_over_relaxation_time_by_axis_1e18_per_ohm_m_s": {"a": {"300 K": [0.023, 0.23, 2.1, 10], "600 K": [0.019, 0.19, 1.7, 8.6], "900 K": [0.015, 0.15, 1.4, 7.2]}, "c": {"300 K": [0.053, 0.53, 4.8, 26], "600 K": [0.045, 0.44, 4.1, 22], "900 K": [0.035, 0.35, 3.3, 18]}}, "fermi_level_above_the_conduction_band_bottom_eV": {"300 K": [-0.08, -0.01, 0.08, 0.3], "600 K": [-0.22, -0.09, 0.04, 0.28], "900 K": [-0.38, -0.2, -0.01, 0.25]}, "conductivity_mass_in_electron_masses": {"300 K": [0.85, 0.86, 0.95, 1.8], "600 K": [1.0, 1.0, 1.1, 2.2], "900 K": [1.3, 1.3, 1.4, 2.6]}, "seebeck_mass_in_electron_masses": {"300 K": [0.84, 0.85, 0.87, 0.48], "600 K": [0.86, 0.87, 0.87, 0.41], "900 K": [0.84, 0.84, 0.83, 0.46]}, "highest_power_factor_over_relaxation_time_1e10_W_per_m_K2_s": {"300 K": 3.7, "600 K": 8.3, "900 K": 10}, "doping_at_that_power_factor_per_cm3": {"300 K": 7e+19, "600 K": 1e+20, "900 K": 2e+20}, "seebeck_coefficient_at_that_power_factor_microvolt_per_K": {"300 K": -136, "600 K": -163, "900 K": -181}, "gap_of_these_bands_eV": 3.31}, "structure": {"cell": {"a": 8.469, "c": 10.733}, "sites": [["K", "2c", 0, 0, 0.2379], ["K", "2d", "1/3", "2/3", 0.3714], ["In", "2d", "1/3", "2/3", 0.7428], ["In", "2d", "1/3", "2/3", 0.997], ["Br", "6g", 0.086, 0.3898, 0.1243], ["Br", "6g", 0.0956, 0.3811, 0.6193]], "relaxed_in": "r²SCAN+rVV10", "starting_structure": "a calculated one from the Materials Project"}, "ground_state": {"method": "r²SCAN+rVV10", "program": "dft", "energy_above_hull_meV_per_atom": 0, "magnetic_order": "none"}, "notes_on_the_results": {"notes": ["The bands are r²SCAN's, corrected by a fit to HSE06's own levels at 31 k-points. Near the edges the fit misses a point that is left out of it by about 1 meV, on average.", "The bands have a gap of 3.31 eV, against a gap of 2.81 eV in r²SCAN with spin–orbit coupling.", "Within 0.3 eV of their bottom, the conduction bands have minima at A (one valley). Valleys with a barrier of under 15 meV between them count as one. Where two bands cross, the interpolation can make the crossing look like a valley.", "The sums count the calculated bands' states within 1.2 eV of the band edges, with BoltzTraP2's limit on the Fermi function's argument (fd._FD_XMAX) set to 60. For the second set, our script finds the mean squared velocity at each energy in bins of 0.005 meV, on up to eight randomly shifted k-meshes.", "BoltzTraP2 interpolated the bands from 210 k-points that symmetry leaves distinct, and misses further points near the edges by about 1 meV. The crystal's lattice planes lie up to 10.7 Å apart, so each k-point near a band edge was put on a line of 16 across the zone, at right angles to those planes. As a check, the sums were repeated with lines of half as many, and with a Fourier series that is smoother from one line to the next, each time with other random shifts. That changes the given tables of Seebeck coefficients and conductivities by 1% or less, with a coefficient's size taken as at least 86 μV/K and at most 500."]}, "run_times": {"this_property": ["r²SCAN single point (20 atoms, 18 k-points): 10 s on 4 vCPUs (AMD EPYC).", "r²SCAN single point (20 atoms, 72 k-points): 9 s on 16 vCPUs (AMD EPYC).", "r²SCAN single point with band energies, 2 runs (20 atoms, 18 k-points): 9 s (bands at 14 k-points) and 15 s (bands at 37 k-points) on 16 vCPUs (AMD EPYC).", "r²SCAN single point with band energies (20 atoms, 18 k-points, bands at 7 k-points): 14 s on 4 vCPUs (AMD EPYC).", "r²SCAN+SOC single point with band energies, 4 runs (20 atoms, 18 k-points): from 9 s (bands at 3 k-points) to 53 s (bands at 43 k-points) on 16 vCPUs (AMD EPYC), summing to 96 s.", "Gaussian-process model of a hybrid's correction to the bands, 3 runs: 1 s each on 4 vCPUs (AMD EPYC), summing to 3 s.", "HSE06+SOC single point with band energies, 3 runs (20 atoms, 9 k-points, light settings): from 3.2 min (bands at 10 k-points) to 5.6 min (bands at 9 k-points) on 32 vCPUs (Intel Xeon), summing to 13 min.", "r²SCAN+SOC single point with band energies, 2 runs (20 atoms, 18 k-points, bands at 91 k-points): 2.1 to 14 min each on 16 vCPUs (Intel Xeon).", "BoltzTraP2, band interpolation and Boltzmann transport, 3 runs (20 atoms, 13 bands): from 9 s (210 irreducible k-points) to 13 s (106 irreducible k-points) on 4 vCPUs (AMD EPYC), summing to 34 s.", "BoltzTraP2, band interpolation and search for valleys (20 atoms, 13 bands, 34 irreducible k-points): 2 s on 4 vCPUs (AMD EPYC).", "Together these used 12 vCPU-hours."]}}